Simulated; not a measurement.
{"pair": "Ga–Pt", "atomic_numbers": [31, 78], "series": ["Short-range repulsion between Ga and another atom", "Short-range repulsion between Pt and another atom"], "about": "The energy of two neutral atoms as they're pushed together, over that of the separate atoms in the same method. It sets how an ion scatters and slows in plasma etching, sputtering and implantation. Each value is that of the lowest electronic state found with the nuclei at rest. A real collision can be too fast to stay in that state, and can eject electrons, and in a solid the neighbours change the last few eV.", "method": "All-electron calculations in PySCF, spin-unrestricted, with scalar relativity (spin-free X2C), Gaussian nuclei, density fitting and no spin–orbit coupling. The basis is Dyall's uncontracted all-electron triple-zeta one, to which we added even-tempered diffuse functions, and d and f functions in its gaps. It has no counterpoise correction. Of the functionals, r²SCAN is the main one, and only ωB97M-V has a term for dispersion.", "search": "At each distance r²SCAN searched the spins and the numbers of filled σ, π, δ and φ orbitals, in the like double-zeta basis, with real orbitals and the symmetry C2v. It moved one electron at a time, tried the neighbouring distances' configurations and orbitals, and tried opposite spins on the two atoms. The other methods ranked up to twelve of its configurations within 2 eV of its lowest, in that basis. Its own lowest few and each of theirs were then run in the triple-zeta basis, where each method gives its lowest. They all start from r²SCAN's orbitals, so they can miss a state that it puts higher or lacks, as where Hartree–Fock would part the two spins further, or slide into another of the same symmetry. No solution's stability was tested, so one may be a saddle point, and too high. For each free atom, up to eight within 2 eV were run in every method. A d-block atom was also run from every high-spin filling of its s and d orbitals, and of their hybrids. Under about 100 eV, Hartree–Fock then made a like search of its own for the pair, and gives the lower of its two results. MP2 and CCSD(T) weren't run on that search's states.", "correlated_methods": "CCSD(T) is unrestricted MP2 in the triple-zeta basis, plus the difference between CCSD(T) and MP2 in the double-zeta one, without its highest empty orbitals. For the pair it's the lowest over the configurations that are lowest in r²SCAN, ωB97M-V or MP2. A run with an amplitude over 0.6 has broken down, and isn't counted, for the pair or for an atom. CCSD(T) also needs the same Hartree–Fock determinant in both bases. So under 100 eV it isn't given where a jump in the difference between their MP2 correlation energies suggests otherwise, as at about 0.2% of points. MP2 and CCSD(T) correlate the outer 23 of the 109 electrons, and are given only at distances where a gap still lies between those and the rest. In MP2 tests of four heavy pairs that freeze shallow shells, that raised the repulsion by up to 4% at 20 to 110 eV, and by up to 16% at a few eV.", "formulas": "ZBL, Kr–C and Molière aren't calculations of this pair. They're the general screened Coulomb formulas that simulators of sputtering and implantation use, with the last two on Firsov's screening length, as in SDTrimSP's manual (Mutzke et al., report IPP 2019-02).", "numerical_checks": "A sample of 89 pairs was searched again, about twice as widely. Atoms with open d shells are the hardest to search, and there is one such atom in 39 of those pairs, and two in 14. Of the sample's 1845 distances, the second search was over 0.05 eV lower at 5 (at worst by 0.08 eV, for Mg–La at 2.2 Å, or 4% of its energy of 2.11 eV), and the first at 4 (at worst by 0.12 eV, for Br–Zr at 2 Å, or 7.1% of its energy of -1.67 eV). At 24 test geometries of 12 pairs, a much finer grid, exact integrals on the same density, and dropping fewer nearly dependent functions each moved r²SCAN's repulsion by at most 0.004 eV, and at most 0.7%.", "lab_check": "This sort of pair hasn't been checked against measurements, which we have only for pairs of noble gases. Pairs of noble gases missed our check against 26 curves of 14 pairs, which were fitted to the scattering of fast beams between 1954 and 1974, and mostly come from one review (Leonas, Sov. Phys. Usp. 15, 266 (1973)). At the middles of those curves, from 0.4 to 78 eV, r²SCAN's closest approach is off by a mean 5.4% (the mark was 5%, the signed mean is +3.7% and the worst 13%), CCSD(T)'s by 5.4% and the ZBL formula's by 9.7%. In its changes between pairs, of a mean 0.61 Å, r²SCAN is off by 21% (the mark was a third), with the right sign in 219 of the 222 over 0.1 Å.", "doubts": ["All the methods lack spin–orbit coupling, which is strong in Pt. In rough tests of six pairs with W, Pt, Pb or Bi (smeared r²SCAN without spin, in the double-zeta basis), it raised the repulsion by 8 to 48% at 2 to 5 eV, and moved it by up to 5% near 35 eV, and by at most 0.6% over 200 eV. So the last few eV are probably too low, and the free atom's spin needn't be the real one's."], "free_atoms_in_r²SCAN": {"Ga": {"spin": 1, "highest_filled_level_eV": -3.18}, "Pt": {"spin": 2, "highest_filled_level_eV": -5.54}}, "energies_eV": [{"distance_Å": 0.35, "r²SCAN": 8368.6, "LDA": 8350.8, "PBE0": 8363.6, "ωB97M-V": 8368.0, "Hartree–Fock": 8368.6, "ZBL": 9242.7, "Kr–C": 8385.2, "Molière": 9512.4}, {"distance_Å": 0.4, "r²SCAN": 5708.5, "LDA": 5694.4, "PBE0": 5705.1, "ωB97M-V": 5708.7, "Hartree–Fock": 5709.3, "ZBL": 6372.3, "Kr–C": 5732.1, "Molière": 6801.3}, {"distance_Å": 0.45, "r²SCAN": 4025.1, "LDA": 4013.6, "PBE0": 4022.9, "ωB97M-V": 4026.1, "Hartree–Fock": 4027.1, "ZBL": 4517.5, "Kr–C": 4024.1, "Molière": 4966.4}, {"distance_Å": 0.5, "r²SCAN": 2890.1, "LDA": 2880.0, "PBE0": 2888.6, "ωB97M-V": 2891.2, "Hartree–Fock": 2893.8, "ZBL": 3275.7, "Kr–C": 2887.9, "Molière": 3683.2}, {"distance_Å": 0.6, "r²SCAN": 1512.7, "LDA": 1506.1, "PBE0": 1512.1, "ωB97M-V": 1513.9, "Hartree–Fock": 1514.5, "ZBL": 1815.2, "Kr–C": 1567.5, "Molière": 2093.5}, {"distance_Å": 0.7, "r²SCAN": 833.0, "LDA": 828.3, "PBE0": 832.9, "ωB97M-V": 834.1, "Hartree–Fock": 834.5, "ZBL": 1060.3, "Kr–C": 897.3, "Molière": 1227.0}, {"distance_Å": 0.8, "r²SCAN": 487.0, "LDA": 483.2, "PBE0": 487.2, "ωB97M-V": 488.0, "Hartree–Fock": 489.4, "ZBL": 644.1, "Kr–C": 533.6, "Molière": 734.6}, {"distance_Å": 0.9, "r²SCAN": 296.5, "LDA": 293.2, "PBE0": 297.0, "ωB97M-V": 297.6, "Hartree–Fock": 299.8, "MP2": 298.3, "CCSD(T)": 298.9, "ZBL": 403.6, "Kr–C": 326.3, "Molière": 447.0}, {"distance_Å": 1.0, "r²SCAN": 184.3, "LDA": 181.5, "PBE0": 185.0, "ωB97M-V": 185.5, "Hartree–Fock": 188.2, "MP2": 185.5, "CCSD(T)": 186.2, "ZBL": 259.6, "Kr–C": 203.7, "Molière": 275.4}, {"distance_Å": 1.1, "r²SCAN": 115.6, "LDA": 113.0, "PBE0": 116.4, "ωB97M-V": 116.9, "Hartree–Fock": 120.1, "MP2": 116.0, "CCSD(T)": 117.0, "ZBL": 170.8, "Kr–C": 129.1, "Molière": 171.4}, {"distance_Å": 1.2, "r²SCAN": 71.32, "LDA": 69.16, "PBE0": 72.15, "ωB97M-V": 72.62, "Hartree–Fock": 75.83, "MP2": 71.33, "CCSD(T)": 72.42, "ZBL": 114.6, "Kr–C": 82.79, "Molière": 107.5}, {"distance_Å": 1.3, "r²SCAN": 43.32, "LDA": 41.47, "PBE0": 44.09, "ωB97M-V": 44.52, "Hartree–Fock": 47.39, "MP2": 43.11, "CCSD(T)": 44.11, "ZBL": 78.39, "Kr–C": 53.58, "Molière": 67.94}, {"distance_Å": 1.4, "r²SCAN": 25.49, "LDA": 23.86, "PBE0": 26.17, "ωB97M-V": 26.57, "Hartree–Fock": 29.22, "MP2": 25.14, "CCSD(T)": 26.08, "ZBL": 54.51, "Kr–C": 34.93, "Molière": 43.19}, {"distance_Å": 1.5, "r²SCAN": 14.09, "LDA": 12.63, "PBE0": 14.71, "ωB97M-V": 15.08, "Hartree–Fock": 17.61, "MP2": 13.66, "CCSD(T)": 14.56, "ZBL": 38.49, "Kr–C": 22.91, "Molière": 27.59}, {"distance_Å": 1.6, "r²SCAN": 6.824, "LDA": 5.484, "PBE0": 7.401, "ωB97M-V": 7.742, "Hartree–Fock": 10.21, "MP2": 6.354, "CCSD(T)": 7.222, "ZBL": 27.55, "Kr–C": 15.1, "Molière": 17.71}, {"distance_Å": 1.8, "r²SCAN": -0.593, "LDA": -1.771, "PBE0": -0.097, "ωB97M-V": 0.193, "Hartree–Fock": 2.578, "MP2": -1.073, "CCSD(T)": -0.283, "ZBL": 14.63, "Kr–C": 6.643, "Molière": 7.376}, {"distance_Å": 2.0, "r²SCAN": -3.222, "LDA": -4.307, "PBE0": -2.799, "ωB97M-V": -2.551, "Hartree–Fock": -0.254, "MP2": -3.606, "CCSD(T)": -2.968, "ZBL": 8.081, "Kr–C": 2.961, "Molière": 3.111}], "closest_approach": {"about": "The turning point of a head-on collision with that energy in the centre-of-mass frame, by interpolating each method's energies.", "values": [{"energy_eV": 1, "distance_Å": {"r²SCAN": 1.736, "LDA": 1.698, "PBE0": 1.754, "ωB97M-V": 1.766, "Hartree–Fock": 1.872, "MP2": 1.72, "CCSD(T)": 1.747, "ZBL": 2.78, "Kr–C": 2.273, "Molière": 2.266}, "formulas'_errors_in_%_of_r²SCAN's_distance": {"ZBL": 60.1, "Kr–C": 30.9, "Molière": 30.6}, "of_the_methods_but_Hartree–Fock": {"spread_in_%_of_r²SCAN's_distance": 3.9, "against_ZBL": "all stop the atoms closer together"}}, {"energy_eV": 3, "distance_Å": {"r²SCAN": 1.679, "LDA": 1.649, "PBE0": 1.692, "ωB97M-V": 1.701, "Hartree–Fock": 1.784, "MP2": 1.667, "CCSD(T)": 1.688, "ZBL": 2.357, "Kr–C": 1.997, "Molière": 2.008}, "formulas'_errors_in_%_of_r²SCAN's_distance": {"ZBL": 40.4, "Kr–C": 18.9, "Molière": 19.6}, "of_the_methods_but_Hartree–Fock": {"spread_in_%_of_r²SCAN's_distance": 3.1, "against_ZBL": "all stop the atoms closer together"}}, {"energy_eV": 10, "distance_Å": {"r²SCAN": 1.551, "LDA": 1.532, "PBE0": 1.559, "ωB97M-V": 1.564, "Hartree–Fock": 1.603, "MP2": 1.544, "CCSD(T)": 1.557, "ZBL": 1.927, "Kr–C": 1.7, "Molière": 1.73}, "formulas'_errors_in_%_of_r²SCAN's_distance": {"ZBL": 24.3, "Kr–C": 9.6, "Molière": 11.6}, "of_the_methods_but_Hartree–Fock": {"spread_in_%_of_r²SCAN's_distance": 2.1, "against_ZBL": "all stop the atoms closer together"}}, {"energy_eV": 30, "distance_Å": {"r²SCAN": 1.37, "LDA": 1.36, "PBE0": 1.375, "ωB97M-V": 1.377, "Hartree–Fock": 1.395, "MP2": 1.368, "CCSD(T)": 1.374, "ZBL": 1.574, "Kr–C": 1.436, "Molière": 1.481}, "formulas'_errors_in_%_of_r²SCAN's_distance": {"ZBL": 14.9, "Kr–C": 4.8, "Molière": 8.1}, "of_the_methods_but_Hartree–Fock": {"spread_in_%_of_r²SCAN's_distance": 1.3, "against_ZBL": "all stop the atoms closer together"}}, {"energy_eV": 100, "distance_Å": {"r²SCAN": 1.13, "LDA": 1.125, "PBE0": 1.132, "ωB97M-V": 1.133, "Hartree–Fock": 1.14, "MP2": 1.131, "CCSD(T)": 1.133, "ZBL": 1.235, "Kr–C": 1.157, "Molière": 1.216}, "formulas'_errors_in_%_of_r²SCAN's_distance": {"ZBL": 9.3, "Kr–C": 2.4, "Molière": 7.5}, "of_the_methods_but_Hartree–Fock": {"spread_in_%_of_r²SCAN's_distance": 0.7, "against_ZBL": "all stop the atoms closer together"}}, {"energy_eV": 300, "distance_Å": {"r²SCAN": 0.898, "LDA": 0.895, "PBE0": 0.898, "ωB97M-V": 0.898, "Hartree–Fock": 0.9, "ZBL": 0.967, "Kr–C": 0.918, "Molière": 0.982}, "formulas'_errors_in_%_of_r²SCAN's_distance": {"ZBL": 7.7, "Kr–C": 2.2, "Molière": 9.4}, "of_the_methods_but_Hartree–Fock": {"spread_in_%_of_r²SCAN's_distance": 0.3, "against_ZBL": "all stop the atoms closer together"}}, {"energy_eV": 1000, "distance_Å": {"r²SCAN": 0.668, "LDA": 0.667, "PBE0": 0.668, "ωB97M-V": 0.668, "Hartree–Fock": 0.669, "ZBL": 0.711, "Kr–C": 0.68, "Molière": 0.739}, "formulas'_errors_in_%_of_r²SCAN's_distance": {"ZBL": 6.5, "Kr–C": 1.7, "Molière": 10.6}, "of_the_methods_but_Hartree–Fock": {"spread_in_%_of_r²SCAN's_distance": 0.2, "against_ZBL": "all stop the atoms closer together"}}, {"energy_eV": 3000, "distance_Å": {"r²SCAN": 0.4944, "LDA": 0.4938, "PBE0": 0.4943, "ωB97M-V": 0.4944, "Hartree–Fock": 0.4945, "ZBL": 0.514, "Kr–C": 0.4941, "Molière": 0.536}, "formulas'_errors_in_%_of_r²SCAN's_distance": {"ZBL": 4.0, "Kr–C": -0.1, "Molière": 8.3}, "of_the_methods_but_Hartree–Fock": {"spread_in_%_of_r²SCAN's_distance": 0.1, "against_ZBL": "all stop the atoms closer together"}}]}, "momentum_transfer_cross_section": {"about": "The classical scattering integral of 1 − cos θ over the impact area, at that energy in the centre-of-mass frame, by our own quadrature. A calculated curve counts only where it's positive, so the pair's attraction is left out. The nuclear stopping is the energy that the moving atom loses to one at rest, integrated over the impact area, and so is that area times half its loss in a head-on collision. It's for the elements' mean masses, and leaves out electronic stopping.", "values": [{"energy_eV": 100, "area_Å²": {"r²SCAN": 4.58, "LDA": 4.54, "PBE0": 4.6, "ωB97M-V": 4.61, "Hartree–Fock": 4.66, "MP2": 4.58, "CCSD(T)": 4.6, "ZBL": 5.53, "Kr–C": 4.79, "Molière": 5.22}, "formulas'_errors_in_%_of_r²SCAN's_area": {"ZBL": 20.8, "Kr–C": 4.6, "Molière": 14.0}, "nuclear_stopping": {"Ga on Pt": {"energy_in_the_laboratory_eV": 136, "eV_Å²": {"r²SCAN": 241.0, "ZBL": 291.0}}, "Pt on Ga": {"energy_in_the_laboratory_eV": 380, "eV_Å²": {"r²SCAN": 675.0, "ZBL": 816.0}}}}, {"energy_eV": 300, "area_Å²": {"r²SCAN": 2.99, "LDA": 2.98, "PBE0": 3.0, "ωB97M-V": 3.0, "Hartree–Fock": 3.01, "ZBL": 3.46, "Kr–C": 3.1, "Molière": 3.5}, "formulas'_errors_in_%_of_r²SCAN's_area": {"ZBL": 15.5, "Kr–C": 3.5, "Molière": 16.9}, "nuclear_stopping": {"Ga on Pt": {"energy_in_the_laboratory_eV": 407, "eV_Å²": {"r²SCAN": 473.0, "ZBL": 546.0}}, "Pt on Ga": {"energy_in_the_laboratory_eV": 1139, "eV_Å²": {"r²SCAN": 1320.0, "ZBL": 1530.0}}}}, {"energy_eV": 1000, "area_Å²": {"r²SCAN": 1.7, "LDA": 1.69, "PBE0": 1.7, "ωB97M-V": 1.7, "Hartree–Fock": 1.7, "ZBL": 1.93, "Kr–C": 1.76, "Molière": 2.07}, "formulas'_errors_in_%_of_r²SCAN's_area": {"ZBL": 14.0, "Kr–C": 3.9, "Molière": 21.9}, "nuclear_stopping": {"Ga on Pt": {"energy_in_the_laboratory_eV": 1357, "eV_Å²": {"r²SCAN": 893.0, "ZBL": 1020.0}}, "Pt on Ga": {"energy_in_the_laboratory_eV": 3798, "eV_Å²": {"r²SCAN": 2500.0, "ZBL": 2850.0}}}}, {"energy_eV": 3000, "area_Å²": {"r²SCAN": 0.953, "LDA": 0.951, "PBE0": 0.953, "ωB97M-V": 0.953, "Hartree–Fock": 0.953, "ZBL": 1.05, "Kr–C": 0.966, "Molière": 1.15}, "formulas'_errors_in_%_of_r²SCAN's_area": {"ZBL": 10.2, "Kr–C": 1.4, "Molière": 20.2}, "nuclear_stopping": {"Ga on Pt": {"energy_in_the_laboratory_eV": 4072, "eV_Å²": {"r²SCAN": 1510.0, "ZBL": 1660.0}}, "Pt on Ga": {"energy_in_the_laboratory_eV": 11394, "eV_Å²": {"r²SCAN": 4210.0, "ZBL": 4640.0}}}}]}, "electronic_states": {"about": "In r²SCAN. The screening is the energy as a share of the bare nuclei's repulsion. The spin is the excess of electrons with one spin over those with the other, or 2S. Where S² is well over S(S + 1), the determinant mixes several spin states, and its spin needn't be the true ground state's. Other methods' spins are given where their lowest configuration's differs. A dipole is positive if the second atom's end is. The next configuration's energy is over the lowest's, and is given only where one that was run lies within 1 eV. It has to differ in its numbers of σ, π, δ or φ electrons, or of doubly filled orbitals.", "values": [{"distance_Å": 0.35, "screening": 0.0841, "electrons": "39 σ, 46 π, 20 δ, 4 φ", "spin": 3, "S²": 3.75, "highest_filled_level_eV": -3.63, "dipole_D": -1.08, "next_configuration_eV": 0.86, "starts_tried": 12}, {"distance_Å": 0.4, "screening": 0.0656, "electrons": "39 σ, 46 π, 20 δ, 4 φ", "spin": 3, "S²": 3.75, "highest_filled_level_eV": -3.79, "dipole_D": -1.8, "starts_tried": 13}, {"distance_Å": 0.45, "screening": 0.052, "electrons": "39 σ, 46 π, 20 δ, 4 φ", "spin": 3, "S²": 3.75, "highest_filled_level_eV": -3.83, "dipole_D": -2.95, "next_configuration_eV": 0.47, "starts_tried": 12}, {"distance_Å": 0.5, "screening": 0.0415, "electrons": "40 σ, 45 π, 20 δ, 4 φ", "spin": 1, "S²": 0.76, "highest_filled_level_eV": -3.29, "dipole_D": -2.95, "starts_tried": 10}, {"distance_Å": 0.6, "screening": 0.0261, "electrons": "40 σ, 45 π, 20 δ, 4 φ", "spin": 1, "S²": 0.76, "highest_filled_level_eV": -3.05, "dipole_D": -2.43, "starts_tried": 7}, {"distance_Å": 0.7, "screening": 0.0167, "electrons": "40 σ, 45 π, 20 δ, 4 φ", "spin": 1, "S²": 0.76, "highest_filled_level_eV": -3.41, "dipole_D": -1.75, "starts_tried": 9}, {"distance_Å": 0.8, "screening": 0.0112, "electrons": "40 σ, 45 π, 20 δ, 4 φ", "spin": 1, "S²": 0.76, "highest_filled_level_eV": -3.85, "dipole_D": -1.19, "starts_tried": 9}, {"distance_Å": 0.9, "screening": 0.00766, "electrons": "40 σ, 45 π, 20 δ, 4 φ", "spin": 1, "S²": 0.76, "highest_filled_level_eV": -4.16, "dipole_D": -0.7, "spin_in_other_methods": {"Hartree–Fock": 3}, "starts_tried": 10}, {"distance_Å": 1.0, "screening": 0.00529, "electrons": "40 σ, 45 π, 20 δ, 4 φ", "spin": 1, "S²": 0.76, "highest_filled_level_eV": -4.16, "dipole_D": -0.25, "spin_in_other_methods": {"Hartree–Fock": 3}, "starts_tried": 10}, {"distance_Å": 1.1, "screening": 0.00365, "electrons": "41 σ, 44 π, 20 δ, 4 φ", "spin": 1, "S²": 0.75, "highest_filled_level_eV": -3.51, "dipole_D": -1.35, "next_configuration_eV": 0.09, "starts_tried": 12}, {"distance_Å": 1.2, "screening": 0.00246, "electrons": "41 σ, 44 π, 20 δ, 4 φ", "spin": 1, "S²": 0.76, "highest_filled_level_eV": -4.3, "dipole_D": -0.97, "starts_tried": 8}, {"distance_Å": 1.3, "screening": 0.00162, "electrons": "41 σ, 44 π, 20 δ, 4 φ", "spin": 1, "S²": 0.76, "highest_filled_level_eV": -4.56, "dipole_D": -0.9, "starts_tried": 8}, {"distance_Å": 1.4, "screening": 0.00102, "electrons": "41 σ, 44 π, 20 δ, 4 φ", "spin": 1, "S²": 0.76, "highest_filled_level_eV": -4.73, "dipole_D": -0.84, "starts_tried": 8}, {"distance_Å": 1.5, "screening": 0.000607, "electrons": "41 σ, 44 π, 20 δ, 4 φ", "spin": 1, "S²": 0.76, "highest_filled_level_eV": -4.87, "dipole_D": -0.78, "starts_tried": 8}, {"distance_Å": 1.6, "screening": 0.000314, "electrons": "41 σ, 44 π, 20 δ, 4 φ", "spin": 1, "S²": 0.76, "highest_filled_level_eV": -4.99, "dipole_D": -0.73, "starts_tried": 11}, {"distance_Å": 1.8, "screening": -3.06e-05, "electrons": "41 σ, 44 π, 20 δ, 4 φ", "spin": 1, "S²": 0.76, "highest_filled_level_eV": -5.17, "dipole_D": -0.68, "starts_tried": 13}, {"distance_Å": 2.0, "screening": -0.000185, "electrons": "41 σ, 44 π, 20 δ, 4 φ", "spin": 1, "S²": 0.76, "highest_filled_level_eV": -5.22, "dipole_D": -0.7, "next_configuration_eV": 0.9, "starts_tried": 15}]}, "convergence_with_the_basis": [{"distance_Å": 0.5, "r²SCAN_eV": {"double_zeta": 2927.7, "triple_zeta": 2890.1, "quadruple_zeta": 2885.3}, "triple_over_quadruple_in_%": 0.2}, {"distance_Å": 0.9, "r²SCAN_eV": {"double_zeta": 300.7, "triple_zeta": 296.5, "quadruple_zeta": 294.9}, "triple_over_quadruple_in_%": 0.5}, {"distance_Å": 1.4, "r²SCAN_eV": {"double_zeta": 25.82, "triple_zeta": 25.49, "quadruple_zeta": 25.34}, "triple_over_quadruple_in_%": 0.6}, {"distance_Å": 1.6, "r²SCAN_eV": {"double_zeta": 6.957, "triple_zeta": 6.824, "quadruple_zeta": 6.77}, "triple_over_quadruple_in_%": 0.8}], "against_VASP": {"about": "How close VASP's PAW files can come. These are other runs than those above: r²SCAN without spin and with Fermi smearing of 0.3 eV, for the pair and its atoms, so that both codes treat spin and occupations alike. The values are free energies. VASP had its PBE-made files, a cubic box of 11 Å and the stated cutoff. Its error is against PySCF with all electrons, and includes those of its frozen cores, its overlapping spheres, its cutoff and its box, and that of PySCF's basis. The box's reached 3.5% in tests with Cs, at 3 eV. VASP's error is given as a percentage only where the all-electron repulsion is over 3 eV. A null is a run that didn't converge or finish, as VASP's may not where its spheres overlap far.", "values": [{"distance_Å": 1.0, "all_electrons_eV": 184.5, "VASP_eV": {"Ga and Pt at 400 eV": 76.23, "Ga_d and Pt_pv at 400 eV": 173.6, "Ga_sv_GW and Pt_sv_GW at 900 eV": 227.0}, "error_in_%": {"Ga and Pt at 400 eV": -58.7, "Ga_d and Pt_pv at 400 eV": -5.9, "Ga_sv_GW and Pt_sv_GW at 900 eV": 23.0}}, {"distance_Å": 1.1, "all_electrons_eV": 115.7, "VASP_eV": {"Ga and Pt at 400 eV": 52.25, "Ga_d and Pt_pv at 400 eV": 106.2, "Ga_sv_GW and Pt_sv_GW at 900 eV": 132.8}, "error_in_%": {"Ga and Pt at 400 eV": -54.8, "Ga_d and Pt_pv at 400 eV": -8.2, "Ga_sv_GW and Pt_sv_GW at 900 eV": 14.8}}, {"distance_Å": 1.2, "all_electrons_eV": 71.89, "VASP_eV": {"Ga and Pt at 400 eV": 35.19, "Ga_d and Pt_pv at 400 eV": 65.12, "Ga_sv_GW and Pt_sv_GW at 900 eV": 78.31}, "error_in_%": {"Ga and Pt at 400 eV": -51.0, "Ga_d and Pt_pv at 400 eV": -9.4, "Ga_sv_GW and Pt_sv_GW at 900 eV": 8.9}}, {"distance_Å": 1.3, "all_electrons_eV": 43.86, "VASP_eV": {"Ga and Pt at 400 eV": 23.18, "Ga_d and Pt_pv at 400 eV": 39.9, "Ga_sv_GW and Pt_sv_GW at 900 eV": 46.34}, "error_in_%": {"Ga and Pt at 400 eV": -47.2, "Ga_d and Pt_pv at 400 eV": -9.0, "Ga_sv_GW and Pt_sv_GW at 900 eV": 5.6}}, {"distance_Å": 1.4, "all_electrons_eV": 25.98, "VASP_eV": {"Ga and Pt at 400 eV": 14.66, "Ga_d and Pt_pv at 400 eV": 24.13, "Ga_sv_GW and Pt_sv_GW at 900 eV": 26.98}, "error_in_%": {"Ga and Pt at 400 eV": -43.6, "Ga_d and Pt_pv at 400 eV": -7.1, "Ga_sv_GW and Pt_sv_GW at 900 eV": 3.8}}, {"distance_Å": 1.5, "all_electrons_eV": 14.56, "VASP_eV": {"Ga and Pt at 400 eV": 8.545, "Ga_d and Pt_pv at 400 eV": 14.01, "Ga_sv_GW and Pt_sv_GW at 900 eV": 14.98}, "error_in_%": {"Ga and Pt at 400 eV": -41.3, "Ga_d and Pt_pv at 400 eV": -3.8, "Ga_sv_GW and Pt_sv_GW at 900 eV": 2.9}}, {"distance_Å": 1.6, "all_electrons_eV": 7.268, "VASP_eV": {"Ga and Pt at 400 eV": 4.15, "Ga_d and Pt_pv at 400 eV": 7.329, "Ga_sv_GW and Pt_sv_GW at 900 eV": 7.45}, "error_in_%": {"Ga and Pt at 400 eV": -42.9, "Ga_d and Pt_pv at 400 eV": 0.8, "Ga_sv_GW and Pt_sv_GW at 900 eV": 2.5}}, {"distance_Å": 1.8, "all_electrons_eV": -0.216, "VASP_eV": {"Ga and Pt at 400 eV": -1.021, "Ga_d and Pt_pv at 400 eV": -0.047, "Ga_sv_GW and Pt_sv_GW at 900 eV": -0.183}}, {"distance_Å": 2.0, "all_electrons_eV": -2.945, "VASP_eV": {"Ga and Pt at 400 eV": -3.159, "Ga_d and Pt_pv at 400 eV": -2.897, "Ga_sv_GW and Pt_sv_GW at 900 eV": -2.938}}, {"distance_Å": 2.2, "all_electrons_eV": -3.683, "VASP_eV": {"Ga and Pt at 400 eV": -3.753, "Ga_d and Pt_pv at 400 eV": -3.67, "Ga_sv_GW and Pt_sv_GW at 900 eV": -3.678}}, {"distance_Å": 2.4, "all_electrons_eV": -3.634, "VASP_eV": {"Ga and Pt at 400 eV": -3.661, "Ga_d and Pt_pv at 400 eV": -3.63, "Ga_sv_GW and Pt_sv_GW at 900 eV": -3.626}}]}, "run_times": ["a free atom's levels in PySCF, in r²SCAN and then Hartree–Fock, to choose its frozen core, 2 runs (1 atoms): 3 to 10 s each on 16 vCPUs (AMD EPYC).", "all-electron runs of a free atom in PySCF: a search of its configurations in r²SCAN, and then LDA, PBE0, ωB97M-V, Hartree–Fock, MP2 and CCSD(T), 2 runs (1 atoms): 23 to 421 s each on 16 vCPUs (AMD EPYC).", "all-electron runs of the pair at each distance in PySCF: a search of its configurations in r²SCAN, and then LDA, PBE0, ωB97M-V, Hartree–Fock, MP2 and CCSD(T) (2 atoms): 3,822 s on 32 vCPUs (AMD EPYC).", "a search of the pair's configurations, in all-electron Hartree–Fock in PySCF (2 atoms): 1,393 s on 32 vCPUs (AMD EPYC).", "all-electron runs of a free atom in PySCF, from each high-spin filling of its s and d orbitals: r²SCAN, LDA, PBE0, ωB97M-V, Hartree–Fock, MP2 and CCSD(T) (1 atoms): 360 s on 16 vCPUs (AMD EPYC).", "all-electron r²SCAN single points without spin in PySCF, of the pair and its atoms (2 atoms): 176 s on 16 vCPUs (AMD EPYC)."]}